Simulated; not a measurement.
{"formula": "MnFeRu2", "space_group": "Imm2", "property": "electric field gradients and quadrupole couplings", "method": {"name": "r²SCAN", "program": "dft", "known_error": "In our tests on 74 crystals, none a known magnet or with a U, 83 quadrupole couplings lay typically 10% from the measured ones, but small ones can be far off, and in four salts with nearly degenerate d orbitals Fe's Mössbauer splittings were mostly 1.6 to 3 times too large."}, "notes": ["The gradients are for atoms at rest. Vzz is the tensor's principal value of largest size. A coupling is the size of eQVzz/h, for the isotope's tabulated quadrupole moment Q (Stone, IAEA, INDC(NDS)-0833, 2021). A site's number counts its element's sites in the structure's order.", "The gradients are those of the magnetic state, whose order, uneven filling of the orbitals or slight distortion can give a site a gradient or an asymmetry that the structure's symmetry forbids. Where it makes a site's atoms differ, the largest is given. An NQR line leaves out the hyperfine field of that order, which would split it.", "The remaining notes are on the crystal's structure and ground state.", "r²SCAN puts the magnetic metals Cr, Fe and Co too low in energy beside many of their compounds, so one that has been made can seem unstable, most of all where that element is among its competing phases.", "r²SCAN can give a metal moments that are too large, or that the real one lacks, and can choose the wrong order."], "caution": "Some of these results are doubtful; see the notes after them.", "values": {"sites": {"Mn": {"Vzz_1e21_V_per_m2": -0.38, "asymmetry": 0.74, "Vzz_axis": "along a", "isotope": "55Mn", "quadrupole_coupling_size_MHz": 3.02, "highest_NQR_line_MHz": 0.833}, "Fe": {"Vzz_1e21_V_per_m2": 1.72, "asymmetry": 0.74}, "Ru1": {"Vzz_1e21_V_per_m2": -2.22, "asymmetry": 0.42, "isotope": "101Ru", "quadrupole_coupling_size_MHz": 24.7, "highest_NQR_line_MHz": 7.18}, "Ru2": {"Vzz_1e21_V_per_m2": -2.45, "asymmetry": 0.87, "isotope": "101Ru", "quadrupole_coupling_size_MHz": 27.3, "highest_NQR_line_MHz": 7.36}}}, "structure": {"cell": {"a": 3.54, "b": 3.803, "c": 7.821}, "sites": [["Mn", "2a", 0, 0, 0], ["Fe", "2b", 0, 0.5, 0.2445], ["Ru", "2a", 0, 0, 0.5083], ["Ru", "2b", 0, 0.5, 0.7457]], "relaxed_in": "r²SCAN", "starting_structure": "a calculated one from the Alexandria database"}, "ground_state": {"method": "r²SCAN", "program": "dft", "energy_above_hull_meV_per_atom": 89, "magnetic_order": "antiferromagnetic"}, "notes_on_the_results": {"notes": ["At Mn, a coarser mesh of k-points changes the gradient by 5%.", "By Löwdin's projections, Mn's d orbitals hold 5.60 electrons, and dxy + dx²−y² − (dxz + dyz)/2 − dz² is −0.02, with z along the axis of Vzz. These counts move charge from anions to cations, so they compare only between sites with like neighbours, and to about 0.03 electron. A positive imbalance makes Vzz more positive, but uneven p orbitals, which aren't counted, often outweigh it.", "At Fe, Ru1 and Ru2, a coarser mesh of k-points may change the gradient by up to a quarter, or by 0.04 × 10²¹ V/m² where it is small.", "Where the asymmetry is near 1, Vzz's sign and axis say little.", "The remaining notes are on the crystal's structure and ground state.", "The crystal's relaxation began in space group I-4m2 with 4 atoms in the primitive cell, and didn't keep that symmetry.", "Another structure of this formula, one built by analogy in space group Fm-3m, lies 49 meV per atom below the crystal."]}, "run_times": {"this_property": ["r²SCAN single point with electric field gradients, 2 runs (8 atoms, spin-polarised): 3.6 min (1,716 k-points) and 10 min (3,808 k-points) on 16 vCPUs (Intel Xeon).", "r²SCAN single point (8 atoms, 880 k-points, spin-polarised): 2.0 min on 16 vCPUs (Intel Xeon).", "Together these used 4.3 vCPU-hours."]}}